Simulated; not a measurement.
{"formula": "CoGa2S4", "space_group": "I-4", "property": "magnetic ordering temperature, exchange couplings and magnons", "method": {"name": "r²SCAN fit to collinear orders' energies, with a classical Monte Carlo", "program": "The DFT code and UppASD 6.0.2", "known_error": "On insulators in our tests, it came within a quarter of the measured ordering temperature for 8 of 17, and was mostly too high."}, "notes": ["The couplings are from the energies of collinear orders, with the relaxed crystal held. 12 runs were made, in cells of up to 28 atoms. The k-meshes have 20 to 40 points.", "The Curie–Weiss temperature is much rougher than an ordering temperature, and can have the wrong sign where couplings compete.", "A coupling's neighbours are the number of such pairs that an atom of its first site has, on average.", "With the same couplings, quantum spins S would have mean-field and Curie–Weiss temperatures (S + 1)/S times as large as these classical ones.", "The remaining notes are on the crystal's structure and ground state.", "r²SCAN can choose the wrong magnetic order, or give one to a crystal that really has none."], "caution": "Some of these results are doubtful; see the notes after them.", "structure": {"cell": {"a": 5.275, "c": 10.403}, "sites": [["Co", "2a", 0, 0, 0], ["Ga", "2b", 0, 0, 0.5], ["Ga", "2c", 0, 0.5, 0.25], ["S", "8g", 0.2452, 0.2546, 0.872]], "relaxed_in": "r²SCAN", "starting_structure": "a calculated one from the Materials Project"}, "values": {"neel_temperature_K": 14, "mean_field_temperature_K": 31, "curie_weiss_temperature_K": -39, "model_keeps_the_order": true, "magnon_bandwidth_meV": 6.1, "fastest_magnon_speed_km_per_s": 4.8, "mean_spins_with_what_they_induce_μB": {"Co": 3.0}, "chief_couplings": [{"pair": "Co–Co", "distance_Å": 5.27, "neighbours": 4, "spins": "half opposed", "J_meV": -0.55}, {"pair": "Co–Co", "distance_Å": 7.46, "neighbours": 4, "spins": "opposed", "J_meV": -2.0}]}, "ground_state": {"method": "r²SCAN", "program": "dft", "energy_above_hull_meV_per_atom": 0, "magnetic_order": "antiferromagnetic"}, "notes_on_the_results": {"notes": ["They are fitted to E = −Σ J e·e over pairs of unit vectors, so a positive J favours parallel spins. There are 3 couplings, out to 7.5 Å, which take in those of longer bonds. Of the couplings, 1 is too small to tell from none, and taken as none. The fit misses the energies by 0.49 meV per spin, where those energies span 9.6 meV per spin. So large a misfit could hide weak couplings that matter, so the results are rough.", "All of one atom's couplings add up to: Co +7.98 meV. In such a sum each counts as positive where it favours this order. In the model, parallel spins lie 9.1 meV per spin above this order, with the structure held.", "In the model this order is stable against every small turn, so no spiral, canting or other order lies lower.", "Its layers or chains are hardly coupled, or their couplings cancel, and a lone layer or chain of such spins never quite orders. So the Monte Carlo's figure is only an estimate: the temperature at which the order spreads across the finite sample that was simulated, or across one of its layers. Whether and where the real crystal orders would depend on its anisotropy and on quantum fluctuations, which are left out.", "The magnons are from linear spin-wave theory without anisotropy. The long waves' speed in the slowest direction couldn't be settled.", "The remaining notes are on the crystal's structure and ground state.", "Without a U, the gap in r²SCAN of a compound with moments on an open d shell can be several times too narrow."]}, "run_times": {"this_property": ["r²SCAN single point, 8 runs (spin-polarised): from 12 s (14 atoms, 40 k-points) to 69 s (28 atoms, 24 k-points) on 16 vCPUs, summing to 4.9 min.", "r²SCAN single point, 4 runs (14 atoms, 36 k-points, spin-polarised): 25 to 64 s each on 4 vCPUs (Intel Xeon), summing to 2.8 min.", "UppASD, classical Heisenberg Monte Carlo temperature scan with the model's ground state and spin waves (2 spins and 8 couplings per cell, supercells of some thousands of spins): 32 s on 16 vCPUs (AMD EPYC).", "Together these used 97 vCPU-minutes."]}}